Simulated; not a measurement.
{"formula": "LaYRu2Ga2", "space_group": "P-3m1", "property": "vacancy", "of": {"defect": "La vacancy", "charge": 0}, "method": {"name": "r²SCAN supercell, relaxed in a fixed cell", "program": "dft", "known_error": "In 25 pure metals the vacancy's energy was 0.3 eV from the measured one on average and up to 1.1 eV off; no alloy or metallic compound was checked, and of magnetic compounds only two oxides, whose O vacancies were 0.3 and 0.9 eV too high."}, "values": {"formation_energy_with_its_atom_put_in_its_element_eV": null, "element_as": null, "change_of_net_moment_muB": null}, "structure": {"cell": {"a": 4.289, "c": 7.882}, "sites": [["La", "1a", 0, 0, 0], ["Y", "1b", 0, 0, 0.5], ["Ru", "2d", "1/3", "2/3", 0.2645], ["Ga", "2d", "1/3", "2/3", 0.7263]], "relaxed_in": "r²SCAN", "starting_structure": "a calculated one from the Alexandria database"}, "ground_state": {"method": "r²SCAN", "program": "dft", "energy_above_hull_meV_per_atom": 116, "magnetic_order": "none"}, "notes_on_the_results": {"notes": ["Its energy isn't settled. Of the 33 atoms over 5.4 Å away, it moves 5 by more than the 0.5 Å that is allowed. The largest such move is Ru's 0.83 Å, so the supercell may be too small for it, or the crystal unstable. The crystal itself has a lower form, into which the defect lets it relax. With the atom put back, the supercell of 54 atoms relaxes to 5 meV per atom under the crystal, or 0.28 eV in all. There Ru has moved furthest, by 0.82 Å, and to within 0.1 Å the space group is C2. In a metal, so small a gain may come from the sampling of k-points. In a supercell of 54 atoms that repeats every 10.8 Å, the calculation gave 3.34 eV for the vacancy, against double hcp La (space group P6_3/mmc). The vacancy is set against the supercell relaxed without it, which lies 0.28 eV under the undistorted crystal. A lone vacancy's energy in this crystal may be very different, so nothing here counts as a value. A learned potential (PET-OMat) gave DFT its first guess."]}, "run_times": {"this_property": ["The learned potential PET-OMat, relaxations of a supercell with a vacancy (53 atoms, 1 defect position): 70 s on 16 vCPUs (AMD EPYC).", "r²SCAN relaxation in a fixed cell, 3 runs (3×3×3 k-mesh): from 31 s (53 atoms, 5 steps) to 4.0 min (53 atoms, 8 steps) on 16 vCPUs (Intel Xeon), summing to 7.7 min.", "r²SCAN single point, 8 runs: from 29 s (53 atoms, 3×3×3 k-mesh) to 6.4 min (53 atoms, 175 k-points) on 16 vCPUs, summing to 18 min.", "r²SCAN single point (6 atoms, 243 k-points): 9 s on 4 vCPUs (Intel Xeon).", "Together these used 7.3 vCPU-hours.", "Its runs, timed or not, include those on the perfect crystal, but not any shared ones behind its element's energy."]}}